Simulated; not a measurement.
{"formula": "Y3PdGa3Ge2", "space_group": "P-62m", "property": "orbital make-up of the electronic states", "method": {"name": "r²SCAN, with Löwdin's projections of the states", "program": "our DFT code", "known_error": "In our tests on 61 crystals, our DFT code and VASP agreed within 0.05 eV on a centre and 1 point on a share nine times in ten, but another choice of orbitals often changes a share by 10 to 60% of itself, and typically moves a centre by 0.1 eV, or by 0.3 for an early metal's d and 0.7 for a metal's p."}, "notes": ["Our DFT code projects the states on free atoms' orbitals, made orthogonal by Löwdin's method, and our own script averages over energy, so counts and shares are approximate.", "A shell's centre is the mean energy of the middle 80% of its filled states, over all its element's atoms, and its marks are the means around their 10% and 90% points. Its count includes its share of the bonds, so a formally empty shell has one too.", "Energies are from the Fermi level, and states are counted down to −12 eV, or −17 for Y 4d, Ga 4s, Ga 4p, Ge 4s and Ge 4p. A shell may have gaps between its marks, so its centre is a mean and needn't be a level. Weight in a distant band can pull a mark far out, and the centre too.", "Densities of states are of both spins, and are converged to about 5%, except beside narrow peaks and in dips. Those at the Fermi level are averaged over about 0.1 eV, so beside a steep edge they take in its tail.", "The rest of the states lies in shells that aren't named, such as most elements' outer s, or in no orbital, as between the atoms. Most metals' empty p shells aren't projected on, so their neighbours' counts and shares take in part of that weight.", "The d shell of Y is wide enough to take in part of the neighbours' states, so its weight in the filled states and at the Fermi level can be too high."], "values": {"filled_shells": {"Y 4d": {"electrons_per_atom": 2.1, "centre_eV": -2.8, "lower_mark_eV": -7.8, "upper_mark_eV": -0.4}, "Pd 4d": {"electrons_per_atom": 9.2, "centre_eV": -4.01, "lower_mark_eV": -5.2, "upper_mark_eV": -2.7}, "Ga 4s": {"electrons_per_atom": 1.1, "centre_eV": -6.88, "lower_mark_eV": -10.0, "upper_mark_eV": -1.9}, "Ga 4p": {"electrons_per_atom": 2.2, "centre_eV": -3.59, "lower_mark_eV": -8.5, "upper_mark_eV": -1.0}, "Ge 4s": {"electrons_per_atom": 1.3, "centre_eV": -9.08, "lower_mark_eV": -10.5, "upper_mark_eV": -4.7}, "Ge 4p": {"electrons_per_atom": 2.9, "centre_eV": -3.12, "lower_mark_eV": -6.3, "upper_mark_eV": -1.5}}, "states_at_the_fermi_level_per_eV_per_atom": 0.38, "mean_states_per_eV_per_atom_in_ranges_from_the_fermi_level": {"−1.5 to 0 eV": 0.32, "−0.3 to 0 eV": 0.37, "0 to 0.3 eV": 0.46, "0 to 1.5 eV": 0.56}, "shares_at_the_fermi_level_percent": {"Y 4d": 49, "Ga 4p": 19, "Ge 4p": 10, "Pd 4d": 8, "Ga 4s": 7, "Ge 4s": 2, "the rest": 5}, "states_at_the_fermi_level_per_eV_per_atom_of_its_element": {"Y 4d": 0.55, "Pd 4d": 0.29, "Ga 4s": 0.078, "Ga 4p": 0.22, "Ge 4s": 0.038, "Ge 4p": 0.16}}, "structure": {"cell": {"a": 6.988, "c": 4.226}, "sites": [["Y", "3f", 0.4119, 0, 0], ["Pd", "1a", 0, 0, 0], ["Ga", "3g", 0.7656, 0, 0.5], ["Ge", "2d", "1/3", "2/3", 0.5]], "relaxed_in": "r²SCAN", "starting_structure": "a calculated one from the Alexandria database"}, "ground_state": {"method": "r²SCAN", "program": "our DFT code", "energy_above_hull_meV_per_atom": 18, "magnetic_order": "none"}, "notes_on_the_results": {"notes": ["Within 1.5 eV of the Fermi level the density of states, per eV and atom and averaged over about 0.1 eV, is highest (1.06) at +1.30 eV. Within 1.5 eV of the Fermi level it is lowest (0.15) at −0.80 eV."]}, "run_times": {"this_property": ["Our DFT code, r²SCAN single point with density of states (9 atoms, 324 k-points, 1,936-point k-mesh for the density of states): 24 s on 16 vCPUs (AMD EPYC)."]}}